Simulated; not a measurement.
{"formula": "HfBeB", "space_group": "P-6m2", "property": "orbital make-up of the electronic states", "method": {"name": "r²SCAN, with Löwdin's projections of the states", "program": "our DFT code", "known_error": "In our tests on 61 crystals, our DFT code and VASP agreed within 0.05 eV on a centre and 1 point on a share nine times in ten, but another choice of orbitals often changes a share by 10 to 60% of itself, and typically moves a centre by 0.1 eV, or by 0.3 for an early metal's d and 0.7 for a metal's p."}, "notes": ["Our DFT code projects the states on free atoms' orbitals, made orthogonal by Löwdin's method, and our own script averages over energy, so counts and shares are approximate.", "A shell's centre is the mean energy of the middle 80% of its filled states, over all its element's atoms, and its marks are the means around their 10% and 90% points. Its count includes its share of the bonds, so a formally empty shell has one too.", "Energies are from the Fermi level, and states are counted down to −17 eV. A shell may have gaps between its marks, so its centre is a mean and needn't be a level. Weight in a distant band can pull a mark far out, and the centre too.", "Densities of states are of both spins, and are converged to about 5%, except beside narrow peaks and in dips. Those at the Fermi level are averaged over about 0.1 eV, so beside a steep edge they take in its tail.", "The rest of the states lies in shells that aren't named, such as most elements' outer s, or in no orbital, as between the atoms. Most metals' empty p shells aren't projected on, so their neighbours' counts and shares take in part of that weight.", "These states are calculated without spin–orbit coupling, which would split Hf 5d."], "values": {"filled_shells": {"Hf 5d": {"electrons_per_atom": 2.8, "centre_eV": -2.29, "lower_mark_eV": -6.6, "upper_mark_eV": -0.5}, "B 2p": {"electrons_per_atom": 2.6, "centre_eV": -2.48, "lower_mark_eV": -5.2, "upper_mark_eV": -0.8}}, "states_at_the_fermi_level_per_eV_per_atom": 0.3, "mean_states_per_eV_per_atom_in_ranges_from_the_fermi_level": {"−1.5 to 0 eV": 0.59, "−0.3 to 0 eV": 0.32, "0 to 0.3 eV": 0.29, "0 to 1.5 eV": 0.21}, "shares_at_the_fermi_level_percent": {"Hf 5d": 62, "B 2p": 20, "the rest": 18}, "states_at_the_fermi_level_per_eV_per_atom_of_its_element": {"Hf 5d": 0.57, "B 2p": 0.18}}, "structure": {"cell": {"a": 3.371, "c": 3.427}, "sites": [["Hf", "1a", 0, 0, 0], ["Be", "1d", "1/3", "2/3", 0.5], ["B", "1f", "2/3", "1/3", 0.5]], "relaxed_in": "r²SCAN", "starting_structure": "a calculated one from the Alexandria database"}, "ground_state": {"method": "r²SCAN", "program": "our DFT code", "energy_above_hull_meV_per_atom": 8, "magnetic_order": "none"}, "notes_on_the_results": {"notes": ["Within 1.5 eV of the Fermi level the density of states, per eV and atom and averaged over about 0.1 eV, is highest (0.97) at −1.00 eV. It stays above half of that from −2.33 to −0.58 eV, which reaches beyond those 1.5 eV. Within 1.5 eV of the Fermi level it is lowest (0.068) at the upper end of that range."]}, "run_times": {"this_property": ["Our DFT code, r²SCAN single point with density of states (3 atoms, 1,440 k-points, 9,196-point k-mesh for the density of states): 20 s on 4 vCPUs (Intel Xeon)."]}}